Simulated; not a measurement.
{"formula": "Mg2Zn3Al", "space_group": "R-3m", "property": "orbital make-up of the electronic states", "method": {"name": "r²SCAN, with Löwdin's projections of the states", "program": "our DFT code", "known_error": "In our tests on 61 crystals, our DFT code and VASP agreed within 0.05 eV on a centre and 1 point on a share nine times in ten, but another choice of orbitals often changes a share by 10 to 60% of itself, and typically moves a centre by 0.1 eV, or by 0.3 for an early metal's d and 0.7 for a metal's p."}, "notes": ["Our DFT code projects the states on free atoms' orbitals, made orthogonal by Löwdin's method, and our own script averages over energy, so counts and shares are approximate.", "A shell's centre is the mean energy of the middle 80% of its filled states, over all its element's atoms, and its marks are the means around their 10% and 90% points. Its count includes its share of the bonds, so a formally empty shell has one too.", "In our tests against measurement (in arXiv:1505.05245 and arXiv:2007.11150), r²SCAN put the d states of Zn and Cd 1.6 to 3.2 eV too high.", "Energies are from the Fermi level, and states are counted down to −17 eV. A shell may have gaps between its marks, so its centre is a mean and needn't be a level. Weight in a distant band can pull a mark far out, and the centre too.", "Densities of states are of both spins, and are converged to about 5%, except beside narrow peaks and in dips. Those at the Fermi level are averaged over about 0.1 eV, so beside a steep edge they take in its tail."], "caution": "Some of these results are doubtful; see the notes after them.", "values": {"filled_shells": {"Zn 3d": {"electrons_per_atom": 10.0, "centre_eV": -8.09, "lower_mark_eV": -8.6, "upper_mark_eV": -7.7}, "Al 3p": {"electrons_per_atom": 3.6, "centre_eV": -3.87, "lower_mark_eV": -7.8, "upper_mark_eV": -1.1}}, "states_at_the_fermi_level_per_eV_per_atom": 0.31, "mean_states_per_eV_per_atom_in_ranges_from_the_fermi_level": {"−1.5 to 0 eV": 0.26, "−0.3 to 0 eV": 0.32, "0 to 0.3 eV": 0.32, "0 to 1.5 eV": 0.35}, "shares_at_the_fermi_level_percent": {"Al 3p": 16, "Zn 3d": 2, "the rest": 83}, "states_at_the_fermi_level_per_eV_per_atom_of_its_element": {"Zn 3d": 0.01, "Al 3p": 0.29}}, "structure": {"cell": {"a": 5.217, "c": 12.709}, "sites": [["Mg", "6c", 0, 0, 0.3746], ["Zn", "9d", 0.5, 0, 0.5], ["Al", "3a", 0, 0, 0]], "relaxed_in": "r²SCAN", "starting_structure": "a calculated one from the Alexandria database"}, "ground_state": {"method": "r²SCAN", "program": "our DFT code", "energy_above_hull_meV_per_atom": 27, "magnetic_order": "none"}, "notes_on_the_results": {"notes": ["Within 1.5 eV of the Fermi level the density of states, per eV and atom and averaged over about 0.1 eV, is highest (0.44) at +0.95 eV. Within 1.5 eV of the Fermi level it is lowest (0.18) at −0.55 eV.", "The rest of the states lies in shells that aren't named, such as most elements' outer s, or in no orbital, as between the atoms. At the Fermi level it is so large that the named shells are a poor description. Most metals' empty p shells aren't projected on, so their neighbours' counts and shares take in part of that weight."]}, "run_times": {"this_property": ["Our DFT code, r²SCAN single point with density of states (6 atoms, 8×8×8 k-mesh, 16×16×16 k-mesh for the density of states): 9 s on 16 vCPUs (AMD EPYC)."]}}